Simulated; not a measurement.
{"formula": "Rb3Mg2PuCl9", "space_group": "P-3m1", "property": "relaxed structure and formation energy", "method": {"name": "r²SCAN+U (U = 1 eV on Pu)", "program": "dft", "known_error": "On 18 oxides and halides of Np and Pu in our tests, each left out of the fit of its elements' energies, it missed measured formation enthalpies by 0.04 eV per atom on average, but, partly against estimated enthalpies, it put some halides 0.05 to 0.27 too low."}, "notes": ["A learned potential took the relaxation's first steps, and DFT finished it. No distortion of lower symmetry was looked for, except any that an order of spins or orbitals brings, so the crystal may be unstable against one.", "The values with spin–orbit coupling rest on a further run, with no atom moved and the spins started along c. All the others leave it out.", "The hull is built from a list of measured and predicted phases of these elements, in the same method. Most of those were relaxed by a learned potential and then loosely by DFT, which in a few left the potential's cell as it was.", "The energies of the metals with a U, and of O₂, F₂ and Cl₂, each have a shift that is fitted to measured formation enthalpies.", "The density takes Pu's mass number as 244.", "A label such as Rb1 counts that element's sites, in the structure's order.", "The formation energy is relative to bcc Rb, hcp Mg, Pu's fitted energy and Cl₂'s fitted energy.", "Our list of phases has no other structure of this formula, so none was compared.", "In our tests, r²SCAN+U put plutonium's dihalides, Pu₂Cl₅ and Pu₂Br₅ 40 to 110 meV per atom below mixtures of the metal and the trihalide. That is doubtful, since a study of the phase diagram of Pu and PuCl₃ found no lower chloride (Los Alamos report LADC-5728).", "The moments on plutonium are the spins alone, without the orbital moment, which opposes the spin and is usually as large or larger. The real moments on plutonium, and their order, may be quite different, or they may vanish. With five 5f electrons plutonium's real moment is about 1 μB at most, and with six it is zero, so a larger spin here doesn't mean a larger real moment.", "Plutonium has no stable isotope, so this crystal is radioactive.", "Its two gaps alone don't show whether spin–orbit coupling has inverted the bands.", "The formation energy isn't corrected for spin–orbit coupling.", "In our tests on NpO₂ and PuO₂, the gap in r²SCAN+U was 0.9 to 1.4 eV too narrow (against the measured gaps in McCleskey et al., J. Appl. Phys. 113, 013515, 2013).", "With spin–orbit coupling a gap in r²SCAN+U is usually too narrow, unless the bands are inverted, so it needn't be nearer the real one than the gap without.", "r²SCAN+U can choose the wrong magnetic order, or give one to a crystal that really has none."], "caution": "Some of these results are doubtful; see the notes after them.", "values": {"formation_energy_eV_per_atom": -2.214, "energy_above_hull_meV_per_atom": 32, "band_gap_eV": 0.72, "gap_is_direct": true, "least_direct_gap_eV": 0.72, "density_g_per_cm3": 3.4, "volume_Å3_per_atom": 28.29, "magnetic_order": "ferromagnetic", "kind_of_order_is_decided_in_this_method": false, "net_moment_μB_per_formula_unit": 6.0, "band_gap_with_spin_orbit_eV": 0.32, "dimensions_of_bonding": 3, "is_polar": false, "nearest_neighbours_Å": {"Mg–Cl": 2.47, "Pu–Cl": 2.81, "Rb–Cl": 3.56}, "neighbours": {"Rb1": "12 Cl (6 at 3.62 and 6 at 3.66 Å) [RbCl₁₂ cuboctahedron]", "Rb2": "12 Cl (3 at 3.56, 6 at 3.66 and 3 at 3.97 Å) [RbCl₁₂ cuboctahedron]", "Mg": "6 Cl (3 at 2.47 and 3 at 2.54 Å) [MgCl₆ octahedron]", "Pu": "6 Cl at 2.81 Å [PuCl₆ octahedron, angles 86 to 94°]", "Cl1": "2 Mg at 2.54 Å (180° apart) and 4 Rb (2 at 3.56 and 2 at 3.66 Å)", "Cl2": "1 Mg at 2.47 Å, 1 Pu at 2.81 Å and 4 Rb (1 at 3.62, 2 at 3.66 and 1 at 3.97 Å)"}, "lowest_mixture_of_other_formulas": [{"formula": "RbMgCl3", "space_group": "P6_3/mmc", "share_of_atoms": 0.524, "formation_energy_eV_per_atom": -2.223, "structure_is_from": "the Materials Project"}, {"formula": "Rb2PuCl5", "space_group": "Pnma", "share_of_atoms": 0.381, "formation_energy_eV_per_atom": -2.41, "structure_is_from": "the Materials Project"}, {"formula": "Pu2Cl5", "space_group": "C2/c", "share_of_atoms": 0.067, "formation_energy_eV_per_atom": -2.451, "structure_is_from": "OQMD"}, {"formula": "Mg", "share_of_atoms": 0.029}], "energy_above_that_mixture_meV_per_atom": 32}, "structure": {"cell": {"a": 7.315, "c": 9.158}, "sites": [["Rb", "1a", 0, 0, 0], ["Rb", "2d", "1/3", "2/3", 0.3134], ["Mg", "2d", "1/3", "2/3", 0.8462], ["Pu", "1b", 0, 0, 0.5], ["Cl", "3e", 0.5, 0, 0], ["Cl", "6i", 0.1753, 0.8247, 0.6874]], "relaxed_in": "r²SCAN+U (U = 1 eV on Pu)", "before_relaxation": {"source": "a calculated one from the Alexandria database", "space_group": "P-3m1", "cell": {"a": 7.39, "c": 9.188}, "sites": [["Rb", "1a", 0, 0, 0], ["Rb", "2d", "1/3", "2/3", 0.3158], ["Mg", "2d", "1/3", "2/3", 0.8446], ["Pu", "1b", 0, 0, 0.5], ["Cl", "3e", 0.5, 0, 0], ["Cl", "6i", 0.1749, 0.8251, 0.6833]]}}, "notes_on_the_results": {"notes": ["Through its 6 Cl, Mg shares corners with 3 Mg (Mg–Cl–Mg 180°) and 3 Pu. Through its 6 Cl, Pu shares corners with 6 Mg. That count leaves out Rb.", "The magnetic order is undecided, since the lowest states are too close to rank with confidence. The spins lie 7.3 Å or more apart and hardly couple, so they would be paramagnetic at all but the lowest temperatures.", "The gap depends on the order: in r²SCAN+U and on the same k-points, another state, with opposed spins and no net moment, has a gap that is 0.08 eV wider.", "An order of the f orbitals shifts atoms by up to 0.01 Å, which is averaged out in the structure that is given.", "Occupations of the f shells' natural orbitals, out of 1 for each spin, with U = 1 eV on Pu: Pu, majority 1.00 × 2, 0.99 × 2, 0.98 × 2, 0.03 and minority 0.02 × 3, 0.01 × 3, 0.00. These 5f orbitals are found without spin–orbit coupling, which would mix them, so the real states are combinations of them.", "The electrons with a U may settle in several states, and this is the lowest that a search found in this cell. The orbitals with a U have less symmetry than the starting structure, and the atoms were free to follow.", "The band gap is direct, at Γ. Both edges of the gap belong to the majority spin."]}, "run_times": {"relaxation_and_ground_state": ["The learned potential PET-OMat, first guess at the structure, which DFT may not use (15 atoms): 11 s on 4 vCPUs (AMD EPYC).", "r²SCAN+U single point, 13 runs (15 atoms, spin-polarised): from 29 s (18 k-points, light settings) to 3.5 min (36 k-points) on 4 vCPUs (Intel Xeon), summing to 23 min.", "r²SCAN+U single point, 4 runs (spin-polarised): from 31 s (30 atoms, 18 k-points, light settings) to 1.8 min (15 atoms, 128 k-points) on 16 vCPUs (Intel Xeon), summing to 3.5 min.", "r²SCAN+U search for the lowest filling of the orbitals, 3 runs (15 atoms, 9 k-points, spin-polarised, light settings): 20 s to 4.2 min each on 4 vCPUs (Intel Xeon), summing to 5.0 min.", "r²SCAN+U relaxation, 5 runs (spin-polarised): from 1.9 min (15 atoms, 84 k-points, 2 steps) to 5.5 min (15 atoms, 4×4×4 k-mesh, 8 steps) on 16 vCPUs, summing to 16 min.", "r²SCAN+U single point with band energies, 3 runs (15 atoms, spin-polarised): from 30 s (36 k-points, bands at 10 k-points) to 76 s (84 k-points, bands at 100 k-points) on 16 vCPUs (Intel Xeon), summing to 2.5 min.", "r²SCAN+U+SOC single point with band energies, 2 runs (15 atoms, 36 k-points): 4.9 min (bands at 10 k-points) and 15 min (with a search for the band edges over many further k-points) on 32 vCPUs (Intel Xeon).", "Together these used 18 vCPU-hours."]}}